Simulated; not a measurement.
{"formula": "LiMo6Cl13", "space_group": "P-1", "property": "Bader charges", "method": {"name": "r²SCAN+U (U = 2.7 eV on Mo), with Bader's analysis of the density", "program": "our DFT code", "known_error": "In our tests on over 100 crystals, our DFT code's and VASP's mean charges of an element differed by 0.01 e in the median, and by about 0.3 e at most, in perchlorates, where our DFT code's match a calculation with all the electrons."}, "notes": ["Sites are numbered by element in the order of the structure's list, and are given only where an element's atoms differ by 0.05 e or more.", "A Bader charge is not an oxidation state: in a salt it's usually smaller, and in an alloy it also counts how the atoms share the space.", "Our own script averages the atoms' charges, and gives any maximum of the density on a bond between two like atoms of a non-metal or metalloid to those atoms.", "The remaining notes are on the crystal's structure and ground state.", "A U works against bonds between atoms of Mo or W, and favours moments in their place. There are such bonds in this crystal, whose energy above the hull may therefore be much too high, unless the competing phases have them too.", "In our tests on five chlorides and bromides, the gap in r²SCAN with a U was up to 1.5 eV too narrow."], "caution": "The crystal's structure or ground state is in some doubt; see the notes after the results.", "structure": {"cell": {"a": 9.209, "b": 9.178, "c": 14.057, "alpha": 98.14, "beta": 108.66, "gamma": 102.86}, "sites": [["Li", "2i", 0.0842, 0.328, 0.262], ["Mo", "2i", 0.317, 0.0363, 0.4184], ["Mo", "2i", 0.3355, 0.4164, 0.0409], ["Mo", "2i", 0.3642, 0.5751, 0.9053], ["Mo", "2i", 0.3946, 0.7938, 0.4675], ["Mo", "2i", 0.4389, 0.0297, 0.6118], ["Mo", "2i", 0.4461, 0.3217, 0.9025], ["Cl", "2i", 0.0766, 0.0855, 0.3106], ["Cl", "2i", 0.121, 0.3088, 0.0989], ["Cl", "2i", 0.1598, 0.3195, 0.8548], ["Cl", "2i", 0.1646, 0.8652, 0.4996], ["Cl", "2i", 0.188, 0.6709, 0.7763], ["Cl", "2i", 0.2648, 0.6645, 0.0412], ["Cl", "2i", 0.2558, 0.5198, 0.4184], ["Cl", "2i", 0.2817, 0.8089, 0.2836], ["Cl", "2i", 0.3624, 0.2563, 0.5577], ["Cl", "2i", 0.3652, 0.0735, 0.7697], ["Cl", "2i", 0.4196, 0.175, 0.0356], ["Cl", "2i", 0.4861, 0.2049, 0.3455], ["Cl", "2i", 0.4778, 0.4822, 0.7776]], "relaxed_in": "r²SCAN+U (U = 2.7 eV on Mo)", "starting_structure": "a calculated one from the Materials Project"}, "values": {"mean_charges_e": {"Li": 0.91, "Mo": 1.13, "Cl": -0.59}, "charges_of_unlike_sites_e": {"Mo1": 1.16, "Mo2": 1.16, "Mo3": 1.16, "Mo4": 1.15, "Mo5": 1.08, "Mo6": 1.08, "Cl1": -0.68, "Cl2": -0.7, "Cl3": -0.54, "Cl4": -0.53, "Cl5": -0.69, "Cl6": -0.54, "Cl7": -0.7, "Cl8": -0.55, "Cl9": -0.53, "Cl10": -0.64, "Cl11": -0.54, "Cl12": -0.54, "Cl13": -0.54}, "mean_basin_volumes_Å3": {"Li": 3.9, "Mo": 13.2, "Cl": 30.3}}, "ground_state": {"method": "r²SCAN+U", "program": "our DFT code", "energy_above_hull_meV_per_atom": 289, "magnetic_order": "none"}, "notes_on_the_results": {"notes": ["The basins leave out 11% of the cell, where the density is under 0.001 electrons per bohr³.", "The remaining notes are on the crystal's structure and ground state.", "The crystal's relaxation moved far from the starting structure.", "The lowest calculated mixture of competing phases rests on the fitted energy of Mo, with which that metal's compounds are usually off by 0.1 eV for each of its atoms, and seldom by over 0.3. Alloys and other metal-rich compounds of Mo are left out in r²SCAN+U, and one of them might lower the mixture."]}, "run_times": {"this_property": ["Our DFT code, r²SCAN+U single point with Bader charges (40 atoms, 48 k-points): 70 s on 16 vCPUs (AMD EPYC)."]}}